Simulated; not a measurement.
{"material": "amorphous SiO₂/largely crystalline HfO₂ with an oxide layer of 75% Mo and 25% Te", "family": "dipole layers between amorphous silica and largely crystalline hafnia", "design": {"dopant": "Te", "codopant": "Mo", "share": 75}, "added_cations_1e14_per_cm2": {"Mo": 5.44, "Te": 1.81}, "method": "Learned potentials made this structure. NEP89 quenched the two films, and PET-MAD relaxed them, and then, with every mass set to 25 u, melted the middle of the stack at 5000 K, held it at 3200 K for 4.5 ps, cooled it to 1400 K in 9 ps and then to 100 K, and relaxed it. r²SCAN at 500 eV (PAW, Γ point, dipole correction) then relaxed it for up to 12 steps, towards 0.12 eV/Å. Atoms tagged 0 stayed where the potentials put them, and those tagged 2 moved as one body. The undoped stacks' and crystalline oxides' values were calculated beforehand in the DFT code, with the same PAW files. A threshold shift is the vacuum step of a blank, which is the same stack with a layer of HfO₂, less this stack's.", "check_against_measurements": "This method missed its check: for six elements, differences between mean shifts were 0.32 V off, where 0.25 was allowed and predicting no change gives 0.44. That supports a large change's direction, and not its size. The other quantities are unchecked. No measured shift was compared for Mo. No measured shift was compared for Te.", "limits": "There is no silicon channel, gate metal or fixed charge, and the layer was put at the interface by hand. The potentials have no explicit long-range electrostatics. PET-MAD's energies favour large dipoles more than r²SCAN's do, so it probably exaggerates differences between layers. The slab's free faces can set its gap. The melt's height is fixed by an assumed volume for each oxide, which the added thickness mostly repeats.", "note": "This is one small glass. Its step scatters from glass to glass by 0.6 to 1.2 V, depending on the layer, so only the mean of many is a prediction. A state's shares are as the DFT code divides it among the atoms, and another division would give other shares.", "zero_of_the_shifts": "The blank only adds HfO₂ to HfO₂, which should shift nothing, yet its vacuum step lies 0.26 ± 0.05 V from that of the stack with no layer, for an unknown cause. So the zero of these shifts is unsure by about that much, and those from the blank were mostly more negative than the measured ones.", "threshold_shift_of_all_cells_V": {"mean": -0.479, "standard_error": 0.072, "cells": 123, "mean_from_the_stack_with_no_layer": -0.195}, "r2SCAN": {"vacuum_step_hafnia_less_silica_eV": -0.707, "slab_gap_eV": 2.383, "highest_filled_state_shares": {"O": 0.94, "Si": 0.04, "Hf": 0.0, "Mo": 0.02, "Te": 0.0}, "lowest_empty_state_shares": {"O": 0.39, "Si": 0.0, "Hf": 0.02, "Mo": 0.59, "Te": 0.0}, "threshold_shift_V": -0.209, "largest_force_left_eV_per_angstrom": 0.107, "dopants": {"Mo": {"effective_coordination_number": 3.95, "oxygen_bond_angstrom": 1.796, "share_of_its_oxygens_on_Si": 0.2, "share_of_its_oxygens_on_Hf": 0.36}, "Te": {"effective_coordination_number": 2.99, "oxygen_bond_angstrom": 1.894, "share_of_its_oxygens_on_Si": 0.5, "share_of_its_oxygens_on_Hf": 0.33}}, "Si_O_Si_bridges": 44, "oxygens_on_one_Si": 8, "O_O_bonds": 0}, "structure_from_the_learned_potentials": {"cell_angstrom": [10.5, 10.5, 31.0], "elements": "O O O O O O O O O O Si O O Si O Si O Si Si Si O O Si O Si Si O O O O O O O O O Si Si Si Si O O O O Si Si Si Si O O O O O O Si O Si Si Si O Si Si O O O Si O O O O O O O O O Hf O O Hf O O O O Hf Hf O Hf Hf O O O O O O O Hf Hf Hf O O O Hf O O O O Hf O O O O O Hf Hf O O O O Hf O O O Hf Hf O O Hf Hf O O O Hf O Hf O O Hf Hf O Hf O Hf O O O Mo O O O O O O Mo O Te O Te O O O O O O Mo O O O O O O Mo Mo O O Mo", "tags": "111111010110011001101100110001111110100000001100101011010100010101000000212212122222111121121111122112211112221212222211212122112222211111212211111111111111111111111111111111", "positions_angstrom": [[2.911, 9.201, 11.59], [5.228, 8.042, 11.032], [9.326, 10.154, 10.867], [1.294, 0.344, 10.198], [0.981, 5.198, 10.265], [8.684, 3.875, 13.159], [4.453, 9.65, 6.924], [8.98, 5.348, 11.132], [8.537, 1.467, 6.475], [10.42, 7.378, 11.144], [5.71, 4.828, 11.516], [7.376, 3.233, 5.162], [0.946, 4.693, 7.164], [2.171, 2.814, 13.1], [5.822, 0.232, 10.807], [6.876, 3.673, 9.086], [5.668, 2.308, 6.687], [6.218, 0.171, 12.421], [1.12, 3.61, 10.503], [7.638, 4.477, 6.203], [6.905, 4.495, 10.423], [7.022, 2.082, 9.438], [7.037, 1.801, 5.948], [3.736, 7.984, 8.983], [9.82, 2.803, 12.735], [10.356, 10.279, 9.679], [4.227, 7.091, 6.576], [0.634, 2.072, 6.756], [2.06, 8.692, 7.057], [9.409, 1.259, 12.979], [3.728, 7.468, 13.357], [4.578, 5.707, 10.693], [6.32, 1.605, 13.074], [2.327, 3.343, 11.543], [10.028, 9.116, 13.137], [10.15, 5.696, 7.188], [10.274, 7.546, 12.791], [1.544, 3.213, 7.493], [5.978, 0.838, 9.334], [6.539, 0.26, 5.57], [0.088, 8.867, 8.89], [5.784, 6.479, 8.553], [7.687, 3.846, 7.701], [4.573, 2.698, 7.813], [4.284, 8.509, 12.285], [4.834, 7.032, 9.795], [0.469, 8.68, 7.308], [9.09, 5.178, 6.063], [6.708, 5.66, 12.552], [5.279, 3.87, 8.728], [7.579, 9.859, 12.674], [10.352, 9.984, 6.532], [10.28, 2.942, 11.153], [9.115, 10.262, 12.465], [9.738, 0.863, 8.662], [8.3, 5.369, 12.597], [5.798, 6.813, 6.946], [10.089, 6.028, 10.242], [4.536, 1.378, 8.769], [9.944, 0.983, 7.062], [3.575, 8.362, 7.394], [1.652, 4.073, 17.096], [6.461, 5.6, 6.116], [2.364, 9.564, 14.546], [6.073, 9.755, 6.787], [5.011, 9.766, 13.009], [9.519, 5.755, 8.681], [6.605, 8.215, 6.635], [3.15, 3.108, 7.153], [6.627, 10.364, 8.203], [1.504, 2.949, 9.081], [10.481, 7.232, 6.791], [4.675, 1.241, 24.02], [2.982, 6.889, 18.422], [1.173, 7.962, 25.41], [1.17, 9.216, 23.827], [1.112, 7.157, 13.633], [6.422, 5.378, 24.309], [6.714, 0.914, 18.236], [1.175, 6.491, 24.022], [6.421, 4.003, 25.78], [8.169, 9.218, 23.827], [9.922, 5.38, 24.31], [4.674, 2.711, 25.411], [5.138, 2.715, 19.72], [2.791, 0.906, 20.319], [1.487, 8.366, 18.362], [3.024, 2.484, 21.636], [8.172, 6.494, 24.02], [8.109, 7.563, 20.025], [2.784, 10.384, 22.12], [1.176, 3.965, 23.83], [6.445, 7.901, 21.988], [6.442, 10.413, 22.14], [2.979, 6.351, 20.55], [9.726, 6.26, 20.381], [1.06, 8.946, 21.734], [2.924, 1.563, 25.837], [2.922, 4.004, 25.788], [9.944, 8.137, 18.303], [8.232, 8.991, 21.78], [9.918, 1.565, 25.837], [2.924, 6.815, 25.838], [4.639, 5.05, 20.183], [3.199, 9.428, 17.915], [8.393, 3.436, 21.622], [6.465, 2.578, 21.942], [6.422, 9.255, 25.785], [8.173, 1.246, 24.011], [4.673, 6.493, 24.018], [1.445, 9.88, 19.896], [9.92, 0.128, 24.311], [4.764, 3.694, 21.735], [6.421, 6.812, 25.837], [9.922, 6.814, 25.836], [4.679, 9.218, 23.825], [4.67, 3.966, 23.829], [2.922, 0.129, 24.31], [4.009, 7.575, 15.886], [10.081, 5.081, 22.043], [1.172, 1.241, 24.027], [4.689, 9.048, 21.713], [4.674, 7.962, 25.409], [9.927, 10.216, 22.194], [2.923, 9.256, 25.779], [8.172, 2.712, 25.406], [6.481, 1.161, 20.381], [8.081, 2.293, 19.978], [8.173, 3.97, 23.824], [6.427, 1.562, 25.834], [8.172, 7.963, 25.411], [9.921, 4.006, 25.781], [6.425, 0.126, 24.309], [2.99, 5.091, 22.211], [7.859, 10.025, 20.054], [1.28, 3.634, 21.766], [6.41, 6.409, 20.587], [6.167, 5.208, 22.212], [1.172, 2.714, 25.414], [2.907, 7.868, 21.918], [2.923, 5.376, 24.314], [9.918, 9.256, 25.782], [9.869, 7.747, 21.856], [4.614, 0.044, 20.243], [5.163, 2.78, 14.124], [5.033, 3.599, 12.22], [1.66, 4.685, 20.079], [9.19, 0.162, 17.812], [8.036, 5.049, 20.452], [6.081, 3.953, 14.912], [9.067, 6.6, 13.342], [2.401, 7.928, 14.787], [4.713, 7.637, 20.191], [2.906, 0.532, 11.144], [8.023, 1.711, 15.928], [4.446, 7.993, 17.681], [4.266, 4.201, 17.326], [1.446, 7.843, 16.348], [10.2, 5.218, 18.7], [1.145, 7.318, 20.139], [9.803, 2.741, 17.81], [4.861, 1.572, 15.286], [8.475, 9.176, 18.462], [0.664, 3.12, 13.603], [10.179, 2.548, 21.672], [6.978, 3.485, 17.692], [7.268, 8.65, 17.405], [6.123, 5.921, 18.477], [1.631, 2.254, 19.308], [8.064, 1.917, 17.586], [0.742, 3.712, 18.443], [3.267, 3.328, 14.104], [2.251, 1.148, 12.816], [5.49, 4.213, 18.453]]}, "structure_after_r2SCAN": {"cell_angstrom": [10.5, 10.5, 31.0], "elements": "O O O O O O O O O O Si O O Si O Si O Si Si Si O O Si O Si Si O O O O O O O O O Si Si Si Si O O O O Si Si Si Si O O O O O O Si O Si Si Si O Si Si O O O Si O O O O O O O O O Hf O O Hf O O O O Hf Hf O Hf Hf O O O O O O O Hf Hf Hf O O O Hf O O O O Hf O O O O O Hf Hf O O O O Hf O O O Hf Hf O O Hf Hf O O O Hf O Hf O O Hf Hf O Hf O Hf O O O Mo O O O O O O Mo O Te O Te O O O O O O Mo O O O O O O Mo Mo O O Mo", "tags": "111111010110011001101100110001111110100000001100101011010100010101000000212212122222111121121111122112211112221212222211212122112222211111212211111111111111111111111111111111", "positions_angstrom": [[2.857, 9.063, 11.603], [5.258, 8.035, 10.997], [9.116, 10.06, 10.794], [1.086, 0.27, 10.472], [0.972, 5.144, 10.316], [8.686, 3.822, 13.159], [4.453, 9.65, 6.924], [8.978, 5.293, 11.131], [8.537, 1.467, 6.475], [10.378, 7.354, 11.078], [5.712, 4.826, 11.528], [7.376, 3.233, 5.162], [0.946, 4.693, 7.164], [2.144, 2.664, 13.12], [5.805, 0.188, 10.783], [6.876, 3.673, 9.086], [5.668, 2.308, 6.687], [6.172, 0.112, 12.401], [1.103, 3.55, 10.52], [7.638, 4.477, 6.203], [6.895, 4.494, 10.423], [7.02, 2.082, 9.441], [7.037, 1.801, 5.948], [3.736, 7.984, 8.983], [9.778, 2.714, 12.706], [10.248, 10.241, 9.698], [4.227, 7.091, 6.576], [0.634, 2.072, 6.756], [2.06, 8.692, 7.057], [9.318, 1.18, 12.893], [3.825, 7.294, 13.258], [4.576, 5.702, 10.696], [6.305, 1.572, 12.989], [2.289, 3.173, 11.552], [10.01, 9.072, 13.054], [10.15, 5.696, 7.188], [10.277, 7.507, 12.721], [1.544, 3.213, 7.493], [5.978, 0.838, 9.334], [6.539, 0.26, 5.57], [0.088, 8.867, 8.89], [5.784, 6.479, 8.553], [7.687, 3.846, 7.701], [4.573, 2.698, 7.813], [4.281, 8.432, 12.247], [4.834, 7.018, 9.785], [0.469, 8.68, 7.308], [9.09, 5.178, 6.063], [6.724, 5.628, 12.57], [5.279, 3.87, 8.728], [7.496, 9.754, 12.7], [10.352, 9.984, 6.532], [10.242, 2.899, 11.134], [9.015, 10.173, 12.414], [9.738, 0.863, 8.662], [8.315, 5.32, 12.603], [5.798, 6.813, 6.946], [10.081, 5.976, 10.238], [4.536, 1.378, 8.769], [9.944, 0.983, 7.062], [3.575, 8.362, 7.394], [1.671, 2.587, 16.924], [6.461, 5.6, 6.116], [2.51, 9.176, 14.813], [6.073, 9.755, 6.787], [4.928, 9.735, 12.962], [9.519, 5.755, 8.681], [6.605, 8.215, 6.635], [3.15, 3.108, 7.153], [6.627, 10.364, 8.203], [1.504, 2.949, 9.081], [10.481, 7.232, 6.791], [4.758, -0.163, 23.833], [3.035, 5.721, 18.177], [1.256, 6.558, 25.223], [1.253, 7.812, 23.64], [1.162, 7.07, 13.444], [6.504, 3.974, 24.123], [6.715, -0.463, 18.058], [1.258, 5.086, 23.835], [6.504, 2.599, 25.593], [8.252, 7.814, 23.64], [10.005, 3.975, 24.123], [4.757, 1.306, 25.225], [5.229, 1.376, 19.518], [2.866, -0.472, 20.148], [1.519, 7.166, 18.227], [3.115, 1.109, 21.451], [8.255, 5.089, 23.833], [8.242, 6.173, 19.834], [2.848, 9.007, 21.924], [1.258, 2.561, 23.643], [6.546, 6.501, 21.81], [6.543, 9.01, 21.96], [3.043, 5.002, 20.353], [9.874, 4.839, 20.216], [1.122, 7.566, 21.564], [3.007, 0.159, 25.65], [3.005, 2.6, 25.601], [10.029, 6.753, 18.075], [8.322, 7.598, 21.591], [10.001, 0.16, 25.65], [3.007, 5.41, 25.651], [4.699, 3.699, 20.002], [3.282, 8.303, 17.937], [8.439, 2.054, 21.466], [6.51, 1.172, 21.776], [6.505, 7.85, 25.598], [8.256, -0.158, 23.824], [4.756, 5.089, 23.831], [1.427, 8.594, 19.758], [10.003, -1.276, 24.124], [4.833, 2.32, 21.549], [6.504, 5.408, 25.65], [10.005, 5.41, 25.649], [4.761, 7.813, 23.638], [4.752, 2.562, 23.642], [3.005, -1.276, 24.123], [4.037, 6.787, 15.71], [10.168, 3.694, 21.888], [1.254, -0.163, 23.84], [4.795, 7.662, 21.537], [4.757, 6.558, 25.223], [9.997, 8.82, 22.004], [3.006, 7.851, 25.592], [8.255, 1.308, 25.219], [6.565, -0.219, 20.206], [8.151, 0.908, 19.814], [8.255, 2.566, 23.637], [6.51, 0.157, 25.648], [8.254, 6.559, 25.224], [10.004, 2.602, 25.594], [6.508, -1.278, 24.122], [3.059, 3.716, 22.001], [7.888, 8.61, 19.85], [1.341, 2.237, 21.55], [6.524, 5.027, 20.41], [6.273, 3.798, 22.012], [1.255, 1.31, 25.227], [2.99, 6.487, 21.726], [3.006, 3.972, 24.128], [10.0, 7.851, 25.595], [9.955, 6.34, 21.689], [4.702, -1.311, 20.114], [5.134, 2.695, 14.089], [5.02, 3.602, 12.228], [1.581, 3.434, 19.919], [9.2, -1.235, 17.639], [8.156, 3.674, 20.285], [6.036, 3.777, 15.015], [9.103, 6.552, 13.327], [2.49, 7.52, 14.704], [4.811, 6.27, 20.018], [2.814, 0.387, 11.165], [8.016, 0.249, 15.713], [4.484, 6.884, 17.534], [4.253, 2.944, 17.244], [1.498, 7.094, 16.175], [10.204, 3.837, 18.431], [1.22, 6.02, 19.95], [9.804, 1.312, 17.613], [4.825, 1.364, 15.101], [8.532, 7.751, 18.269], [0.628, 2.942, 13.593], [10.216, 1.176, 21.556], [7.001, 2.084, 17.431], [7.311, 7.241, 17.219], [6.244, 4.539, 18.331], [1.593, 0.983, 19.307], [8.06, 0.514, 17.363], [0.709, 2.321, 18.257], [3.237, 3.246, 14.093], [2.331, 1.005, 12.876], [5.559, 2.872, 18.272]]}, "run_times": ["melt and quench of 2 cells with the learned potential PET-MAD, 64 runs (174 atoms): 2,649 to 7,517 s each on 4 vCPUs (AMD EPYC, Intel Xeon).", "r²SCAN relaxation, 128 runs (174 atoms): 119 to 996 s each on 16 vCPUs (AMD EPYC, Intel Xeon).", "HSE06 single point, 4 runs (174 atoms): 611 to 1,104 s each on 16 vCPUs (AMD EPYC, Intel Xeon)."]}